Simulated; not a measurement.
{"formula": "Pt3In", "space_group": "I4/mmm", "property": "optical response and colour of a metal", "method": {"name": "r²SCAN", "program": "dft", "known_error": "In our tests on 21 metals, its reflectance near 633 nm missed the measured one by 4 percentage points in the median, but by 19 to 28 in copper, TiN and AuAl₂, and in an earlier test by 38 in VN."}, "notes": ["The spectrum is that of independent particles, without local fields or spin–orbit coupling. The free electrons' damping isn't calculated, but taken as 0.1 eV. The transitions between bands are smeared by 0.1 eV, and their lifetimes, which would smooth peaks and dips, are left out.", "A reflectance is a flat surface's at normal incidence, and the colour is that of its mirror reflection in daylight. They and ε are means over polarisations. The film is free-standing and has that mean ε, and the sunlight is AM1.5G. The sphere is far smaller than the wavelength, and a value for a range is a mean over photon energy.", "The lowest plasmon is taken as the first energy at which ε₁ rises through zero with an ε₂ under 2, or under 5 if that zero is sharp. The strongest peak of energy loss can lie far higher. Over 8 eV ε₁ often grazes zero, so the plasmon can be many eV wide, and another zero could have counted. Its energy hasn't been tested against measurement."], "structure": {"cell": {"a": 4.085, "c": 15.584}, "sites": [["Pt", "4c", 0, 0.5, 0], ["Pt", "4d", 0, 0.5, 0.25], ["Pt", "4e", 0, 0, 0.125], ["In", "4e", 0, 0, 0.3753]], "relaxed_in": "r²SCAN", "starting_structure": "a calculated one from the Alexandria database"}, "values": {"unscreened_plasma_energy_of_free_electrons_eV": 2.89, "polarisation_of_plasmon_and_onset": "none, as they are those of the mean ε", "lowest_plasmon_eV": 22.29, "interband_onset_eV": null, "reflectance_percent": {"450 nm": 58, "550 nm": 64, "633 nm": 67, "650 nm": 66}, "permittivity_at_633_nm": {"ε1": -8.6, "ε2": 32}, "interband_ε2": {"0.5 eV": 57, "0.75 eV": 54, "1 eV": 58, "1.25 eV": 45, "1.5 eV": 41, "2 eV": 31, "3 eV": 14, "5 eV": 5.8}, "plasmonic_quality_−ε1/ε2_at_633_nm": 0.27, "colour_CIELAB": {"L*": 84, "a*": 1, "b*": 5, "C*": 5}, "sunlight_absorbed_by_an_opaque_piece_percent": 37, "daylight_through_a_10_nm_film_percent": 18, "width_of_hyperbolic_range_eV": 0.0, "absorption_of_a_small_sphere_in_water_um2_per_um3": {"400 to 700 nm": 14, "700 to 1350 nm": 3.1}, "mean_interband_ε2_from_800_to_2500_nm": 51}, "ground_state": {"method": "r²SCAN", "program": "dft", "energy_above_hull_meV_per_atom": 33, "magnetic_order": "none"}, "notes_on_the_results": {"notes": ["The mean ε₁ first rises through zero at 0.33 eV, but with an ε₂ of 86 that is too damped to count as a plasmon. The lowest zero that is sharp, or has little loss, is the plasmon at 22.29 eV.", "Up to 8 eV, the mean ε₂ of the transitions between bands has a local peak of 7.4 at 6.6 eV. It is already over 1 at 0.3 eV, the lowest energy that is looked at, so no onset is given. A clear window, in which it stays under 1 just above the plasmon, is looked for only where the plasmon lies under 5 eV.", "At 633 nm, depending on the polarisation, it reflects 66% across c and 69% along c, a contrast of 3 points.", "The absorption of a small sphere of it in water has no strong, clear peak between 0.5 and 5 eV, but rises to 60 μm² per μm³ by 5 eV. The sphere's plasmon needs ε₁ near −3.5 and a small ε₂.", "From 6.66 eV to 7.39 eV, ε₁ is negative for one polarisation and positive for another, and that is the widest of several such stretches. But to count as hyperbolic it has to be larger in size than ε₂ in both, and no such range is 0.05 eV wide. Within that stretch it comes nearest at 6.78 eV, where ε is 0.41 + 7.2i across c and −0.41 + 7.4i along c.", "The remaining notes are on the crystal's structure and ground state.", "The crystal lies 33 meV per atom above another structure of this formula, a measured one (COD 9009698) in space group Pm-3m."]}, "run_times": {"this_property": ["r²SCAN single point with independent-particle optics (8 atoms, 512 k-points, 139 bands, k·p interpolation between the k-points): 2.7 min on 4 vCPUs (Intel Xeon)."]}}